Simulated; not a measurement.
{"formula": "SiO2", "space_group": "C2/c", "property": "a calculation that gave no result", "of": {"calculation": "the vibrations' shifts with pressure"}, "method": {"name": "the vibrations' shifts with pressure, for the crystal as relaxed in r²SCAN", "program": "dft"}, "notes": ["The remaining notes are on the crystal's structure and ground state.", "The measured crystal that matches it was made under high pressure, and may be only metastable at normal pressure.", "A real form can lie above another if it is made at high pressure or temperature. DFT can also misrank two forms, as r²SCAN puts rutile above anatase, and hcp Co above bcc.", "The gap in r²SCAN is typically 20 to 30% too narrow, by our tests."], "caution": "The crystal's structure or ground state is in some doubt; see the notes after the results.", "structure": {"cell": {"a": 7.148, "b": 12.396, "c": 7.134, "beta": 119.56}, "sites": [["Si", "8f", 0.1822, 0.1415, 0.0725], ["Si", "8f", 0.216, 0.4081, 0.4588], ["O", "4c", 0.25, 0.25, 0], ["O", "4e", 0, 0.3659, 0.25], ["O", "8f", 0.0759, 0.1261, 0.5606], ["O", "8f", 0.209, 0.4617, 0.977], ["O", "8f", 0.2343, 0.3536, 0.6721]], "relaxed_in": "r²SCAN", "starting_structure": "a measured one from the Crystallography Open Database"}, "ground_state": {"method": "r²SCAN", "program": "dft", "energy_above_hull_meV_per_atom": 14, "magnetic_order": "none"}, "notes_on_the_results": {"notes": ["It stopped with an error.", "The remaining notes are on the crystal's structure and ground state.", "The crystal lies 14 meV per atom above another structure of this formula, a measured one (COD 9005017) in space group P3_221."]}, "run_times": {"this_calculation": ["r²SCAN relaxation in a fixed cell, 7 runs (24 atoms, 135 k-points): from 10 s (2 steps) to 44 s (5 steps) on 16 vCPUs (AMD EPYC), summing to 2.4 min.", "r²SCAN DFPT Γ-point phonons with their ground state, 2 runs (24 atoms, 40 k-points): 23 to 30 s each on 16 vCPUs (AMD EPYC).", "The DFT code, check of an input that wasn't run, unfinished: 1 s on 16 vCPUs (Intel Xeon).", "Together these used 53 vCPU-minutes."]}}